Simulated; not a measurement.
{"film": "amorphous Ga–Zn oxide (Ga:Zn = 1:1)", "defect": "one added H", "method": "Plane-wave PAW DFT in VASP 6.6.1, with the potentials In_d, Ga_d_GW, Zn, O and H, at 450 eV, in a periodic amorphous cell of about 72 metal atoms, made self-consistent at the one k-point (¼, ¼, ¼). Each run begins with a rough one in PBEsol, which in a charged cell gives a BRMIX warning, as it starts from neutral atoms. Every run is a single point at a structure that r²SCAN relaxed in our DFT code, in a cell that a learned potential had quenched. A defect's structure is a minimum from a search about one site. It needn't be the lowest there, nor its charge the stable one. The cell has one defect for about 100 O, and a uniform background cancels any charge. Its O are matched to the perfect film's by the least movement, which also names any vacant site, and a distance from the defect is from the nearest of that site and its H. r²SCAN and LAK are meta-GGAs, and HSE06 is a screened hybrid. A quadrupole coupling, as NMR sees it, is C_Q = eQV_zz/h, where V_zz is the largest principal value in size of the electric field gradient at the nucleus, with the atoms at rest and no spin. η is that tensor's asymmetry, from 0 to 1, and near 1 the sign of C_Q means little. Q is 2.85783 for ²H, −25.58 for ¹⁷O, 772 for ¹¹⁵In, 107 for ⁷¹Ga and 122 for ⁶⁷Zn, in mb (Pyykkö, Mol. Phys. 116, 1328, 2018), the last good to 8%. The cores are frozen, so their polarisation is left out. The atoms described are any H, any hydroxyl's O, the nearest metal to any H on metal and, where electrons are trapped, the nearby metal or pair of metals whose spheres gain most s electrons in r²SCAN. Beside an H, those must also match the metals that hold the electrons in our DFT code. If that leaves no O or no metal, the most changed one is added, which is that within 4 Å whose 1s level the defect moves most, up or down. In, Ga and Zn count as bonded to O within 2.65, 2.35 and 2.5 Å, and to H within 2.45, 2.2 and 2.25, and H to O within 1.3.", "film's_making": "The film is modelled by 8 cubic, periodic and stoichiometric cells of 162 atoms, with no surface and no hydrogen of their own. A learned potential cooled each from a melt, at 10 K/ps from 1,900 to 700 K, at no pressure. r²SCAN relaxed the cells to zero pressure, though a cube keeps a shear stress of about 1 GPa, and aged them: it put a vacancy (neutral, and +2) or a proton at each O, or a hydride beside each metal atom, relaxed, undid that and relaxed again, and kept any form that was over 0.04 eV lower with no O–O or metal–metal bond. A wider search can still find lower ones. A sputtered or ALD film isn't made so, and its structure may differ.", "known_errors": "Against PySCF's r²SCAN with all electrons in 11 small molecules, the gradients at In, Ga and Zn were on average 10 to 12% too small with the usual potentials, and 2 to 4% with semicore ones, which free the next s and p shells. With either they were about 4% too small at O, and 3% too large at H. In four cells of amorphous InGaZnO₄, semicore potentials raised In's by 10%, Ga's by 9% and Zn's by 4%. No value here is corrected for that. In five defects' cells with the usual potentials, a cutoff of 600 eV or four k-points moved an element's in r²SCAN by under 1% on average. No larger cell was tried, and no second code has repeated a film.", "lab_check": "Against seven measured couplings of Zn, Ga and O in crystalline oxides and hydroxides, r²SCAN's median miss was 20%, which misses our bar of 15%, LAK's 20% and HSE06's 18%. r²SCAN's were 20 to 26% too small at three Ga, 43% at the one Zn, and up to 17% too large at three O. With semicore potentials, which we tried afterwards, its median miss was 18%. We found none at In or H, or in a film.", "series": "Quadrupole couplings: added H atoms in amorphous Ga–Zn oxide (Ga:Zn = 1:1)", "cell": {"name": "cell 6, site 135", "atoms_with_no_defect": "Ga36 Zn36 O90", "side_Å": 12.66, "film's_density_g/cm³": 5.17}, "charge": "−1", "hydrogen_is": "H on metal", "atoms_within_4_Å_of_the_defect_or_described_below,_by_their_numbers_in_this_cell,_xyz_in_Å": "H 162: 0.00 0.00 0.00; Ga 22: -1.04 -0.92 -0.67; O 116: 2.19 0.38 0.28; O 83: -1.05 0.13 -2.34; O 125: -0.22 -2.38 1.06; O 88: -0.51 0.38 2.54; O 148: -2.60 -0.79 0.43; Zn 38: 2.41 -0.72 -1.34; Zn 36: 0.46 -1.41 2.52; Ga 21: -2.27 0.14 2.04; O 129: -0.99 -2.64 -1.33; Ga 3: 0.90 -3.06 -0.35; O 135: 2.21 1.02 -2.24; Zn 46: 0.45 1.50 -2.95; O 92: -1.55 2.86 0.72; Zn 43: -0.42 3.31 -0.73; O 113: 1.39 3.13 -0.03; O 97: 1.69 -2.37 -1.87; Ga 24: 2.72 2.04 -0.71; Ga 28: 3.13 -0.07 1.73; O 127: -0.92 2.83 -2.54; Zn 70: -2.44 1.59 -2.72", "about_this_form": ["A wider search in r²SCAN has since found a lower form at this site and charge.", "This form came from a search for H on metal, which usually isn't the lowest at this charge: in r²SCAN a hydroxyl beside a metal–metal bond is often lower."], "nuclei": [{"nucleus": "²H of atom 162", "is": "an H on metal", "neighbours_(and_how_many_O_each_metal_has)": "Ga at 1.54 Å (3 O); nearest O at 2.24 and 2.56 Å", "C_Q_MHz": {"r²SCAN": 0.073, "LAK": 0.076, "HSE06": 0.074}, "η": {"r²SCAN": 0.05, "LAK": 0.05, "HSE06": 0.05}}, {"nucleus": "¹⁷O of atom 125", "is": "the most changed O within 4 Å", "neighbours_(and_how_many_O_each_metal_has)": "Zn at 1.88 Å (4 O), Ga at 1.92 Å (5 O), Zn at 1.95 Å (4 O)", "from_the_defect_Å": 2.62, "in_the_perfect_film": "Ga at 1.88 Å (4 O), Ga at 1.89 Å (4 O), Zn at 1.92 Å (4 O)", "moved_from_there_Å": 0.59, "in_the_perfect_film_in_r²SCAN": {"C_Q_MHz": 3.66, "η": 0.43}, "C_Q_MHz": {"r²SCAN": 4.13, "LAK": 4.02, "HSE06": 4.18}, "η": {"r²SCAN": 0.06, "LAK": 0.03, "HSE06": 0.09}}, {"nucleus": "⁷¹Ga of atom 22", "is": "the nearest metal to an H on metal", "neighbours": "O at 1.85, 1.92 and 1.96 Å; H at 1.54 Å; nearest metal Ga at 2.91 Å", "from_the_defect_Å": 1.54, "in_the_perfect_film": "O at 1.83, 1.86, 1.86 and 1.88 Å; nearest metal Ga at 3.00 Å", "moved_from_there_Å": 0.53, "in_the_perfect_film_in_r²SCAN": {"C_Q_MHz": -17.3, "η": 0.89}, "C_Q_MHz": {"r²SCAN": -38.1, "LAK": -38.4, "HSE06": -39.2}, "η": {"r²SCAN": 0.37, "LAK": 0.36, "HSE06": 0.35}}], "other_atoms_within_4_Å": {"columns": "the atom (and its neighbours), its distance from the defect in Å, C_Q in MHz in the perfect film in r²SCAN, the same here in r²SCAN, LAK and HSE06, and η here in r²SCAN", "rows": ["O 116 (Ga2Zn) 2.24 4.38 4.69 4.54 4.76 0.80", "O 83 (Ga2Zn2, was Ga2Zn) 2.56 4.58 -2.28 -2.22 -2.34 0.39", "O 88 (Ga2Zn) 2.62 4.74 5.09 4.82 5.21 0.25", "O 148 (Ga3) 2.75 5.98 5.99 5.60 6.19 0.15", "Zn 38 (4 O) 2.85 -22.4 -24.1 -24.3 -25.3 0.28", "Zn 36 (4 O) 2.92 -14.0 -21.1 -21.3 -21.9 0.56", "Ga 21 (4 O) 3.06 -20.7 -21.0 -21.0 -21.8 0.48", "O 129 (Ga3, was Ga2Zn) 3.12 5.03 -5.29 -5.08 -5.49 0.56", "Ga 3 (5 O, was 4 O) 3.21 -15.9 -15.6 -15.8 -16.3 0.72", "O 135 (GaZn3) 3.31 2.72 2.26 2.18 2.31 0.41", "Zn 46 (4 O) 3.34 25.3 -24.2 -24.6 -25.1 0.71", "O 92 (GaZn2) 3.34 3.93 -3.95 -3.80 4.06 1.00", "Zn 43 (4 O) 3.42 -9.7 13.8 14.1 -14.3 0.99", "O 113 (Ga2Zn) 3.42 6.36 6.21 5.79 6.41 0.24", "O 97 (GaZn2) 3.46 5.12 5.47 5.18 5.60 0.34", "Ga 24 (5 O) 3.48 -2.2 -4.1 -3.9 -4.2 0.36", "Ga 28 (4 O) 3.57 27.8 27.9 28.1 28.8 0.48", "O 127 (Zn4) 3.91 -2.33 2.28 2.26 2.29 0.56", "Zn 70 (4 O) 3.99 -22.8 25.4 25.6 -26.3 0.97"]}, "run_times": ["r²SCAN ground state, with core levels and field gradients, in VASP, 2 runs (162 to 163 atoms): 509 to 529 s each on 16 vCPUs (AMD EPYC, Intel Xeon).", "LAK ground state, with core levels and field gradients, in VASP (163 atoms): 632 s on 16 vCPUs (Intel Xeon).", "HSE06 ground state, with core levels and field gradients, in VASP (163 atoms): 2,542 s on 16 vCPUs (Intel Xeon)."]}